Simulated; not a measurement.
{"stack_from_the_bottom_up": "Cu(111) | TaSi2(0001)", "subject": "The electrical resistance and the adhesion of a clean, sharp join of two conductors, as at the floor of a via in a chip's wiring.", "series": ["Sharp joins with Cu(111) (what changes is the other conductor, and with it the match of the lattices)", "Sharp joins with TaSi2(0001) (what changes is the other conductor, and with it the match of the lattices)"], "method": {"structure": "Plane-wave PAW r²SCAN in our DFT code, at 0 K, with a smooth cutoff centred on 450 eV and no spin–orbit coupling. The slab has 125 atoms and 75 Å², with vacuum beyond it and a dipole correction. Its crystals share one plane lattice, at which each bulk was relaxed along the normal. Each lead's outer planes keep that bulk's spacing, and the upper ones move as one block. The rest was relaxed with 12 k-points in the plane and 0.2 eV of Gaussian smearing, without spin.", "search": "The learned potentials PET-MAD-XS and PET-MAD proposed forms, in 360 relaxations and short anneals. Those varied each crystal's translation and twin, and the number of each lead's atoms at its face (by whole formula units), which come from or go to its bulk. 2 of 2 independent searches ended within 0.01 J/m² of PET-MAD's lowest. r²SCAN relaxed 7 forms, and the lowest that kept both leads' crystals whole is given. The faces, their terminations and orientation, and the repeat were chosen, and not searched. The interfaces were kept sharp, so mixing and reaction weren't tried.", "resistance": "Landauer transmission at zero bias between two semi-infinite perfect crystals, from plane-wave PAW DFT in our DFT code, in r²SCAN, PBEsol, LAK (the meta-GGA of Lebeda, Aschebrock and Kümmel) and PBEsol+SOC (with spin–orbit coupling), all on one structure. The junction's potential comes from a slab of 298 atoms, with about 15 Å or more of each crystal, k-points that span 38 Å or more, a Gaussian smearing of 0.1 eV and no search for lower electronic states. Each crystal's potential comes from a bulk run of its own. The plane waves fade out smoothly around 450 eV in r²SCAN, 360 eV in PBEsol, 570 eV in LAK and 360 eV in PBEsol+SOC. The conductance per area, G, is averaged over the electrons' energies at 300 K, with the atoms at rest, and is summed over 74 inequivalent k-points in r²SCAN, on a fixed mesh of 12×12. With G₁ and G₂ the perfect crystals' ballistic conductances, the specific resistance is 1/G − (1/G₁ + 1/G₂)/2, a formula that takes the arriving electrons' directions to be randomised. 1 fΩ m² is 10⁻¹⁵ Ω m².", "adhesion": "The work of adhesion parts two materials. A bare lead is left with a perfect, pure face, for which any atoms come from or go to its bulk. Each half keeps the stack's plane lattice, and was shaken and relaxed by r²SCAN, with no search for reconstructions. The energies are single points with 24 k-points and 0.15 eV of smearing, extrapolated to none, each with a search for lower electronic states, which tries other magnetic orders in r²SCAN only. PBEsol and RPBE use r²SCAN's structures, scaled evenly to their own mean volume of the two leads."}, "checks_and_errors": {"resistance": "This method missed its lab check. On sharp joins of 27 pairs of elemental metals, the main method differed from the resistances measured in cold, mostly sputtered multilayers by a factor of 1.8 on average, with 16 too high, and several off by over threefold. A magnet counted by a quarter of the sum of its two spins' resistances. Without the 4 pairs that mix most in those samples the mean factor was 1.6. Where two pairs' measurements differ by over 75%, it ordered them rightly 83% of the time. Through a layer of h-BN it was many orders of magnitude under the one measurement, whose transferred sheet may not have been in clean contact. We found no usable measurement for a conducting liner, a residue or a compound's join. As a second code, SIESTA with TBtrans repeated 88 of our smaller junctions in PBEsol, on the same structures and by the same formula. Of those, 53 had a liner or residue, and 81 were drawn at random. It gave no result on 2 more. It hadn't finished 2 more. Our DFT code's whole resistance differed from SIESTA's by a median 1.9%, and by at most 17%.", "adhesion": "Works of adhesion missed our lab check, on 12 similar pairs, nearly all with Cu. Clean cells at 0 K differed from the measurements, most of which were made hot, by 99% of their size on average (10 too high).", "our_tests_of_these_stacks": "In 12 stacks, longer leads with refined k-points moved the resistance by under 4%, but by 9% through graphene. In eight, denser k-points moved the work by under 1%. Relaxing 4 Å more of each lead moved the work by up to 3%, and the resistance by up to 4% in six joins and by 5, 9 and 21% through three crystalline films. In 12 joins drawn at random, a search of twice the effort from another seed found a form over 0.01 J/m² lower once, by 0.02 J/m². Another orientation can change both values far more. ", "limits": "A real join is often rough, mixed or contaminated. A small repeat has no widely spaced misfit dislocations, and fixes the crystals' orientation and strain."}, "layers_in_r²SCAN": {"lower Cu": {"crystal": "fcc", "surface_cells": 13, "principal_strains_in_the_plane_percent": [2.4, 2.4], "strain_along_the_normal_percent": -1.7}, "upper TaSi2": {"crystal": "C40", "surface_cells": 4, "principal_strains_in_the_plane_percent": [-2.3, -2.3], "strain_along_the_normal_percent": 1.0, "least_angle_between_its_closest_rows_and_those_of_the_crystal_below_deg": 14}, "atoms_added_to_the_lower_and_the_upper_lead's_perfect_face": [0, 0]}, "resistance": {"by_method": {"r²SCAN": {"specific_resistance_fOhm_m2": 3.17, "conductance_per_fOhm_m2": 0.2012, "perfect_crystal's_ballistic_conductance_per_fOhm_m2": {"lower Cu": 1.11, "upper TaSi2": 0.371}, "percent_of_channels_reflected": {"lower Cu": 81.9, "upper TaSi2": 45.7}, "percent_that_must_reflect_for_want_of_a_channel_at_the_same_wavevector_of_this_cell": {"lower Cu": 67.0, "upper TaSi2": 2.0}, "change_in_the_resistance_on_every_other_k_point_percent": -2.2}, "PBEsol": {"specific_resistance_fOhm_m2": 3.18, "conductance_per_fOhm_m2": 0.2023, "perfect_crystal's_ballistic_conductance_per_fOhm_m2": {"lower Cu": 1.11, "upper TaSi2": 0.381}, "percent_of_channels_reflected": {"lower Cu": 81.8, "upper TaSi2": 47.0}, "percent_that_must_reflect_for_want_of_a_channel_at_the_same_wavevector_of_this_cell": {"lower Cu": 66.0, "upper TaSi2": 0.0}, "change_in_the_resistance_on_every_other_k_point_percent": -3.1}, "LAK": {"specific_resistance_fOhm_m2": 3.18, "conductance_per_fOhm_m2": 0.201, "perfect_crystal's_ballistic_conductance_per_fOhm_m2": {"lower Cu": 1.11, "upper TaSi2": 0.37}, "percent_of_channels_reflected": {"lower Cu": 81.9, "upper TaSi2": 45.8}, "percent_that_must_reflect_for_want_of_a_channel_at_the_same_wavevector_of_this_cell": {"lower Cu": 67.0, "upper TaSi2": 0.0}, "change_in_the_resistance_on_every_other_k_point_percent": -1.5}, "PBEsol+SOC": {"specific_resistance_fOhm_m2": 3.11, "conductance_per_fOhm_m2": 0.2033, "perfect_crystal's_ballistic_conductance_per_fOhm_m2": {"lower Cu": 1.11, "upper TaSi2": 0.368}, "percent_of_channels_reflected": {"lower Cu": 81.7, "upper TaSi2": 44.7}, "percent_that_must_reflect_for_want_of_a_channel_at_the_same_wavevector_of_this_cell": {"lower Cu": 67.0, "upper TaSi2": 1.0}, "change_in_the_resistance_on_every_other_k_point_percent": -4.5}}, "range_across_methods_as_percent_of_their_mean": 2.3, "what_it_adds_to_a_via_of_10_by_10_nm_in_r²SCAN_ohm": 31.7, "specific_resistance_if_the_join_scattered_every_electron_at_random_from_r²SCAN's_leads_fOhm_m2": 1.8}, "adhesion": {"lower Cu | upper TaSi2": {"work_of_adhesion_J_m2": {"r²SCAN": 2.81, "PBEsol": 3.08, "RPBE": 2.2}, "work_functions_of_the_parted_faces_in_r²SCAN_eV": {"lower half": 4.73, "upper half": 4.13}}}, "other_low_forms": [{"r²SCAN_energy_over_the_given_form_J_m2": 0.015, "r²SCAN_specific_resistance_fOhm_m2": 3.2}], "bonds_and_charges_in_r²SCAN": {"lower Cu | upper TaSi2": {"spacing_of_the_two_first_layers_A": 2.15, "their_ranges_of_heights_A": [0.5, 0.3], "pairs_of_the_two_materials": {"Cu-Si": {"shortest_A": 2.29, "within_2.92_A": {"per_nm2": 31.8, "mean_A": 2.58}}, "Cu-Ta": {"shortest_A": 2.49, "within_3.32_A": {"per_nm2": 25.2, "mean_A": 2.98}}}, "atoms_at_the_interface": {"lower Cu": {"Cu": {"atoms": 13, "mean_bader_charge_e": -0.09}}, "upper TaSi2": {"Ta": {"atoms": 4, "mean_bader_charge_e": 0.92}, "Si": {"atoms": 8, "mean_bader_charge_e": -0.31}}}}, "the leads' deeper relaxed planes": {"lower Cu": {"Cu": {"atoms": 26, "mean_bader_charge_e": 0.0}}, "upper TaSi2": {"Ta": {"atoms": 8, "mean_bader_charge_e": 0.93}, "Si": {"atoms": 16, "mean_bader_charge_e": -0.46}}}, "net_bader_charge_e_per_nm2": {"lower Cu": -1.6, "upper TaSi2": 1.6}}, "structure": {"about": "The relaxed slab. Its first 26 atoms and its next 24 are perfect crystal, which the lower and the upper lead continue.", "cell_A": [[9.3347, 0.0, 0.0], [-4.6674, 8.0841, 0.0], [0.0, 0.0, 33.0]], "atoms_A": [["Cu", 5.026, 4.146, 8.529], ["Cu", 4.308, 6.633, 8.529], ["Cu", 8.258, 1.036, 8.529], ["Cu", -1.795, 3.524, 8.529], ["Cu", -2.513, 6.011, 8.529], ["Cu", 1.436, 0.415, 8.529], ["Cu", 0.718, 2.902, 8.529], ["Cu", 0.0, 5.389, 8.529], ["Cu", -0.718, 7.877, 8.529], ["Cu", 3.231, 2.28, 8.529], ["Cu", 2.513, 4.768, 8.529], ["Cu", 1.795, 7.255, 8.529], ["Cu", 5.744, 1.658, 8.529], ["Cu", 3.949, 5.182, 6.5], ["Cu", 3.231, 7.67, 6.5], ["Cu", 7.181, 2.073, 6.5], ["Cu", 6.462, 4.56, 6.5], ["Cu", -3.59, 7.048, 6.5], ["Cu", 0.359, 1.451, 6.5], ["Cu", -0.359, 3.938, 6.5], ["Cu", -1.077, 6.426, 6.5], ["Cu", 2.872, 0.829, 6.5], ["Cu", 2.154, 3.317, 6.5], ["Cu", 1.436, 5.804, 6.5], ["Cu", 5.385, 0.207, 6.5], ["Cu", 4.667, 2.695, 6.5], ["Ta", 2.861, 3.511, 23.449], ["Ta", -1.806, 3.511, 23.449], ["Ta", -4.14, 7.553, 23.449], ["Ta", 0.528, 7.553, 23.449], ["Si", 0.478, 2.135, 23.449], ["Si", 5.145, 2.135, 23.449], ["Si", 2.811, 6.177, 23.449], ["Si", -1.856, 6.177, 23.449], ["Si", 5.245, 4.887, 23.449], ["Si", 0.578, 4.887, 23.449], ["Si", 2.911, 0.845, 23.449], ["Si", 7.579, 0.845, 23.449], ["Ta", 1.694, 1.49, 25.656], ["Ta", 6.362, 1.49, 25.656], ["Ta", 4.028, 5.532, 25.656], ["Ta", -0.639, 5.532, 25.656], ["Si", 4.028, 2.779, 25.656], ["Si", -0.639, 2.779, 25.656], ["Si", -2.973, 6.821, 25.656], ["Si", 1.694, 6.821, 25.656], ["Si", 1.694, 4.242, 25.656], ["Si", 6.362, 4.242, 25.656], ["Si", 8.695, 0.2, 25.656], ["Si", 4.028, 0.2, 25.656], ["Cu", 8.475, 1.21, 14.768], ["Cu", -1.802, 3.512, 14.268], ["Cu", -2.745, 5.825, 14.744], ["Cu", 1.466, 0.446, 14.597], ["Cu", 0.717, 3.188, 14.732], ["Cu", -0.23, 5.508, 14.703], ["Cu", -0.778, 7.877, 14.566], ["Cu", 3.189, 2.211, 14.586], ["Cu", 2.546, 4.812, 14.599], ["Cu", 1.842, 7.238, 14.597], ["Cu", 5.969, 1.514, 14.69], ["Cu", 5.02, 3.845, 14.761], ["Cu", 4.272, 6.582, 14.611], ["Cu", 7.191, 1.974, 12.51], ["Cu", 6.37, 4.586, 12.524], ["Cu", -3.605, 7.063, 12.629], ["Cu", 0.372, 1.514, 12.605], ["Cu", -0.283, 3.987, 12.52], ["Cu", -1.156, 6.401, 12.58], ["Cu", 2.867, 0.821, 12.533], ["Cu", 2.177, 3.324, 12.612], ["Cu", 1.421, 5.807, 12.604], ["Cu", 5.371, 0.171, 12.6], ["Cu", 4.704, 2.637, 12.609], ["Cu", 3.953, 5.161, 12.584], ["Cu", 3.25, 7.678, 12.61], ["Cu", 6.104, 3.097, 10.544], ["Cu", 5.366, 5.623, 10.537], ["Cu", 0.0, 0.014, 10.572], ["Cu", -0.718, 2.492, 10.54], ["Cu", -1.451, 4.961, 10.544], ["Cu", -2.174, 7.455, 10.541], ["Cu", 1.794, 1.877, 10.552], ["Cu", 1.111, 4.354, 10.533], ["Cu", 0.337, 6.824, 10.563], ["Cu", 4.315, 1.229, 10.546], ["Cu", 3.602, 3.713, 10.564], ["Cu", 2.87, 6.215, 10.564], ["Cu", 6.806, 0.581, 10.535], ["Ta", 2.867, 3.512, 16.913], ["Ta", -1.807, 3.512, 16.756], ["Ta", -4.139, 7.562, 16.904], ["Ta", 0.522, 7.548, 16.921], ["Si", 0.499, 2.112, 16.756], ["Si", 5.102, 2.178, 16.75], ["Si", 2.849, 6.218, 16.63], ["Si", -1.748, 6.306, 16.785], ["Si", 5.239, 4.934, 16.764], ["Si", 0.62, 4.827, 16.756], ["Si", 2.88, 0.803, 16.618], ["Si", 7.456, 0.713, 16.78], ["Ta", 1.693, 1.492, 18.999], ["Ta", 6.355, 1.491, 19.031], ["Ta", 4.03, 5.53, 19.003], ["Ta", -0.633, 5.531, 19.032], ["Si", 4.033, 2.774, 19.031], ["Si", -0.652, 2.78, 18.978], ["Si", -2.962, 6.812, 19.035], ["Si", 1.699, 6.802, 19.036], ["Si", 1.692, 4.248, 19.033], ["Si", 6.375, 4.242, 18.981], ["Si", 8.684, 0.211, 19.035], ["Si", 4.024, 0.22, 19.036], ["Ta", 5.199, 3.514, 21.235], ["Ta", 0.524, 3.508, 21.235], ["Ta", -1.806, 7.552, 21.248], ["Ta", 2.862, 7.555, 21.248], ["Si", 2.9, 2.143, 21.232], ["Si", 7.573, 2.143, 21.232], ["Si", 5.237, 6.184, 21.226], ["Si", 0.571, 6.184, 21.237], ["Si", 2.822, 4.879, 21.233], ["Si", -1.85, 4.88, 21.233], ["Si", 0.486, 0.839, 21.225], ["Si", 5.152, 0.838, 21.237]]}, "run_times": ["r²SCAN relaxation of a bulk crystal, in our DFT code (1 atoms): 5 s on 8 vCPUs (AMD EPYC).", "r²SCAN relaxation of a bulk crystal, in our DFT code (9 atoms): 10 s on 16 vCPUs (AMD EPYC).", "r²SCAN relaxation of the bulk crystals on their common plane lattice, in our DFT code (9 atoms): 20 s on 16 vCPUs (AMD EPYC).", "search for the stack's forms with the learned potentials PET-MAD-XS and PET-MAD, 2 runs (125 atoms): 484 to 542 s each on 16 vCPUs (AMD EPYC).", "r²SCAN relaxation of the stack, in our DFT code, 7 runs (123 to 125 atoms): 393 to 1,762 s each on 16 vCPUs (AMD EPYC, Intel Xeon).", "r²SCAN single point of a strained bulk crystal, in our DFT code (1 atoms): 22 s on 16 vCPUs (AMD EPYC).", "r²SCAN single point, in our DFT code, 2 runs (125 atoms): 1,490 to 1,709 s each on 32 vCPUs (Intel Xeon).", "r²SCAN relaxation of one of the parted halves, in our DFT code, 2 runs (60 to 65 atoms): 128 to 248 s each on 16 vCPUs (AMD EPYC, Intel Xeon).", "r²SCAN single point, in our DFT code, 2 runs (60 to 65 atoms): 506 to 2,545 s each on 16 vCPUs (AMD EPYC, Intel Xeon).", "PBEsol relaxation of a bulk crystal, in our DFT code (1 atoms): 5 s on 8 vCPUs (AMD EPYC).", "PBEsol relaxation of a bulk crystal, in our DFT code (9 atoms): 11 s on 16 vCPUs (AMD EPYC).", "PBEsol single point, in our DFT code, 2 runs (60 to 65 atoms): 245 to 646 s each on 16 vCPUs (AMD EPYC, Intel Xeon).", "RPBE relaxation of a bulk crystal, in our DFT code (1 atoms): 5 s on 8 vCPUs (AMD EPYC).", "RPBE relaxation of a bulk crystal, in our DFT code (9 atoms): 15 s on 16 vCPUs (AMD EPYC).", "RPBE single point, in our DFT code, 2 runs (60 to 65 atoms): 381 to 864 s each on 16 vCPUs (Intel Xeon).", "PBEsol single point, in our DFT code (125 atoms): 34 s on one H100.", "RPBE single point, in our DFT code (125 atoms): 41 s on one H100.", "r²SCAN transmission in our DFT code, 2 runs (298 atoms): 180 to 194 s each on one H100.", "PBEsol transmission in our DFT code (298 atoms): 134 s on one H100.", "LAK transmission in our DFT code (298 atoms): 211 s on one H100.", "PBEsol+SOC transmission in our DFT code (298 atoms): 832 s on one H100."]}